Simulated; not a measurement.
{"formula": "Cs3RbAg2Sb2", "space_group": "Pm", "property": "relaxed structure and formation energy", "method": {"name": "r²SCAN+rVV10", "program": "dft"}, "notes": ["A learned potential took the relaxation's first steps, and DFT finished it. No distortion of lower symmetry was looked for, except any that an order of spins or orbitals brings, so the crystal may be unstable against one.", "The values with spin–orbit coupling rest on a further run, with no atom moved. All the others leave it out.", "The hull is built from a list of measured and predicted phases of these elements, in the same method. Most of those were relaxed by a learned potential and then loosely by DFT, which in a few left the potential's cell as it was.", "In our tests the cohesive energies of 22 transition metals missed by 0.4 eV per atom on average, and a compound carries its elements' errors in proportion.", "A label such as Cs1 counts that element's sites, in the structure's order.", "The formation energy is relative to bcc Cs, bcc Rb, fcc Ag and rhombohedral Sb.", "Our list of phases has no other structure of this formula, so none was compared.", "The gap in r²SCAN+rVV10 is typically 20 to 30% too narrow, by our tests."], "values": {"formation_energy_eV_per_atom": -0.492, "energy_above_hull_meV_per_atom": 4, "cohesive_energy_eV_per_atom": 2.38, "band_gap_eV": 1.34, "gap_is_direct": false, "least_direct_gap_eV": 1.37, "density_g_per_cm3": 4.91, "volume_Å3_per_atom": 39.88, "magnetic_order": "none", "formation_energy_with_spin_orbit_eV_per_atom": -0.492, "band_gap_with_spin_orbit_eV": 1.33, "least_direct_gap_with_spin_orbit_eV": 1.36, "dimensions_of_bonding": 3, "is_polar": true, "nearest_neighbours_Å": {"Ag–Sb": 2.69, "Cs–Sb": 3.8, "Cs–Rb": 3.82, "Rb–Sb": 3.82, "Cs–Ag": 3.86}, "neighbours": {"Cs1": "4 Ag (2 at 3.86 and 2 at 4.11 Å), 5 Cs at 3.88 to 4.85 Å, 4 Sb (1 at 3.91, 1 at 4.00 and 2 at 4.05 Å) and 2 Rb at 4.21 Å", "Cs2": "4 Sb (1 at 3.80, 1 at 3.81 and 2 at 3.84 Å), 5 Cs at 3.88 to 4.85 Å, 4 Ag (2 at 3.92 and 2 at 4.49 Å) and 2 Rb at 4.17 Å", "Cs3": "3 Rb (1 at 3.82, 1 at 4.39 and 1 at 4.85 Å), 4 Ag (2 at 3.89 and 2 at 4.07 Å), 4 Sb (1 at 3.93, 2 at 4.02 and 1 at 4.04 Å) and 4 Cs (2 at 4.13 and 2 at 4.22 Å)", "Rb": "4 Sb (3 at 3.82 and 1 at 3.84 Å), 7 Cs at 3.82 to 4.85 Å and 2 Ag at 3.87 Å [2 more Ag at 4.61 Å]", "Ag": "2 Sb at 2.69 Å (177° apart), 2 Ag at 3.28 and 3.36 Å, 6 Cs at 3.86 to 4.49 Å and 1 Rb at 3.87 Å", "Sb1 and Sb2": "2 Ag at 2.69 Å (75 to 77° apart), 6 Cs at 3.80 to 4.05 Å and 2 Rb at 3.82 to 3.84 Å"}, "lowest_mixture_of_other_formulas": [{"formula": "Cs2AgSb", "space_group": "Cmcm", "share_of_atoms": 0.5, "formation_energy_eV_per_atom": -0.504, "structure_is_by_analogy": true}, {"formula": "CsRbAgSb", "space_group": "P2_1/m", "share_of_atoms": 0.5, "formation_energy_eV_per_atom": -0.488, "structure_is_from": "OQMD"}], "energy_above_that_mixture_meV_per_atom": 4}, "structure": {"cell": {"a": 6.819, "b": 6.637, "c": 7.369, "beta": 106.95}, "sites": [["Cs", "1a", 0, 0, 0], ["Cs", "1a", 0.3551, 0, 0.6737], ["Cs", "1b", 0.0725, 0.5, 0.347], ["Rb", "1b", 0.725, 0.5, 0.6713], ["Ag", "2c", 0.5347, 0.2467, 0.1782], ["Sb", "1a", 0.7811, 0, 0.4342], ["Sb", "1b", 0.3042, 0.5, 0.9175]], "relaxed_in": "r²SCAN+rVV10", "before_relaxation": {"source": "a calculated one from the Open Quantum Materials Database", "space_group": "Pm", "cell": {"a": 7.141, "b": 6.857, "c": 7.199, "beta": 107.3}, "sites": [["Cs", "1a", 0, 0, 0], ["Cs", "1a", 0.3389, 0, 0.6621], ["Cs", "1b", 0.0288, 0.5, 0.3528], ["Rb", "1b", 0.6898, 0.5, 0.6882], ["Ag", "2c", 0.5144, 0.2502, 0.178], ["Sb", "1a", 0.7626, 0, 0.4267], ["Sb", "1b", 0.2711, 0.5, 0.9244]]}}, "notes_on_the_results": {"notes": ["No moments survive from a start with parallel spins.", "The band gap is indirect, from Γ to the zone-boundary point k = (0, 0, 0.5). The least direct gap lies at Γ. Here k is in the reciprocal axes of the conventional cell."], "on_the_method": {"known_error": "On compounds with a large volume per atom in our tests, it missed measured formation enthalpies by 0.06 eV per atom and volumes by 1.7% on average. Its competing phases and elements may have used any of our builds. Put on one zero, their energies agreed within 0.13 meV per atom in nine of ten, but about one magnetic run in fifty ended in another state."}}, "run_times": {"relaxation_and_ground_state": ["The learned potential PET-MAD, first guess at the structure, which DFT may not use (8 atoms): 16 s on 4 vCPUs (AMD EPYC).", "r²SCAN+rVV10 single point, 2 runs (8 atoms): 25 s (3×3×3 k-mesh) and 38 s (36 k-points, spin-polarised) on 4 vCPUs (Intel Xeon).", "r²SCAN+rVV10 relaxation, 2 runs (8 atoms): 12 s (120 k-points, 3 steps) and 13 s (36 k-points, 8 steps) on 16 vCPUs (AMD EPYC).", "r²SCAN+rVV10 single point with band energies (8 atoms, 30 k-points, bands at 84 k-points): 10 s on 16 vCPUs (AMD EPYC).", "r²SCAN+rVV10 single point with band energies (8 atoms, 30 k-points, bands at 19 k-points): 35 s on 4 vCPUs (Intel Xeon).", "r²SCAN+rVV10+SOC single point with band energies (8 atoms, 3×3×3 k-mesh, bands at 13 k-points): 28 s on 16 vCPUs (AMD EPYC).", "Together these used 24 vCPU-minutes."]}}